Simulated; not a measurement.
{"formula": "PtAu2F8", "space_group": "P2_1/c", "property": "Mössbauer parameters", "of": {"nucleus": "197Au"}, "method": {"name": "r²SCAN", "program": "dft", "known_error": "Those of linear gold(I) were 11 to 38% too small, and those of square-planar gold(III) up to 1.9 mm/s off, most of all where the measured one is near zero. These runs use the DFT code's usual PAW data, as the ground state did."}, "notes": ["The hyperfine field rests on the calculated magnetic order, leaves out its orbital and dipolar parts, which can be as large, and isn't given as a value. It has hardly been tested at this nucleus, and may be several times off.", "Spin–orbit coupling is left out, which can move the gradients at and beside Pt and Au. In our tests it moved some heavy elements' by next to nothing, and Bi's in Bi₂Se₃ by over half.", "The gradients are those of the magnetic state, whose order, uneven filling of the orbitals or slight distortion can give a site a gradient or an asymmetry that the structure's symmetry forbids.", "The line was fitted to shifts from −1.47 to +2.45 mm/s, so one outside that range may be further off.", "The remaining notes are on the crystal's structure and ground state.", "With spin–orbit coupling a gap in r²SCAN is usually too narrow, so it needn't be nearer the real one than the gap without.", "r²SCAN can choose the wrong magnetic order, or give one to a crystal that really has none."], "caution": "The crystal's structure or ground state is in some doubt; see the notes after the results.", "values": {"sites": {"Au": {"isomer_shift_mm_per_s": null, "quadrupole_splitting_mm_per_s": -2.41, "Vzz_1e21_V_per_m2": -22.6, "asymmetry": 0.16, "Vzz_axis": "at 90° to its shortest bond (to F)", "contact_hyperfine_field_T": null}}}, "structure": {"cell": {"a": 4.736, "b": 11.649, "c": 7.131, "beta": 130.16}, "sites": [["Pt", "2a", 0, 0, 0], ["Au", "4e", 0.2643, 0.187, 0.5204], ["F", "4e", 0.0868, 0.5992, 0.3199], ["F", "4e", 0.0838, 0.1292, 0.8664], ["F", "4e", 0.4235, 0.7271, 0.1622], ["F", "4e", 0.5168, 0.5165, 0.794]], "relaxed_in": "r²SCAN", "starting_structure": "a guess, made by putting other elements into another crystal's structure, and relaxing or resizing it with learned potentials"}, "ground_state": {"method": "r²SCAN", "program": "dft", "energy_above_hull_meV_per_atom": 56, "magnetic_order": "ferromagnetic"}, "notes_on_the_results": {"notes": ["The parameters are for atoms at rest. Velocities are for the γ ray of 77.3 keV. The splitting has the sign of eQVzz, for the ground level's tabulated quadrupole moment Q of +547 mb (Stone, IAEA, INDC(NDS)-0833, 2021).", "At Au the isomer shift comes out as −5.79 mm/s.", "At Au the calculation gives a contact hyperfine field of −0.5 T, counted as positive along the crystal's net spin moment.", "By Löwdin's projections in the DFT code, Au's d orbitals hold 9.24 electrons, and dxy + dx²−y² − (dxz + dyz)/2 − dz² is −0.56, with z along the axis of Vzz. These counts move charge from anions to cations, so they compare only between sites with like neighbours, and to about 0.03 electron. A positive imbalance makes Vzz more positive, but uneven p orbitals, which aren't counted, often outweigh it.", "The isomer shift is against a source in Pt, from the density at the nucleus by a straight line that is fitted to the measured shifts of 12 sites. It misses those by nearly a fifth of their range, so the shift isn't given as a value.", "The remaining notes are on the crystal's structure and ground state.", "Without a U, the gap in r²SCAN of a compound with moments on an open d shell can be several times too narrow."]}, "run_times": {"this_property": ["r²SCAN single point with electric field gradients (22 atoms, 120 k-points, spin-polarised): 93 s on 4 vCPUs (Intel Xeon).", "r²SCAN single point (22 atoms, 120 k-points, spin-polarised): 47 s on 16 vCPUs (AMD EPYC).", "Together these used 19 vCPU-minutes."]}}